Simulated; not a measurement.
{"reaction": "WOF4(PH3) → WOF4 + PH3", "what": "Loss of PH3 from tetrafluorooxo(phosphine)tungsten as a neutral molecule, in the gas", "ligands": {"PH3": "phosphine"}, "about": "Each species is calculated as one uncharged molecule in vacuum, in its lowest form found, whatever its form in a real solid, liquid or vapour. Molecules are chosen to fill series, and some have never been made.", "series": ["Loss of L from WOF4L as a neutral molecule, in the gas"], "method": {"program": "The DFT code, in Gaussian basis sets, with all electrons and scalar relativity (X2C).", "structures": "Shapes, conformers and spins were searched with the learned potential OrbMol-v2. The lowest few of each spin were then relaxed in PBE0-D3(BJ), which also gave the harmonic vibrations. That used x2c-TZVPPall on C and H, and the energies' basis on other atoms.", "energies": "Single points on those structures, each with a search for lower electronic states, in x2c-TZVPPall (quadruple zeta from K on) with added diffuse functions, and with no counterpoise correction. Open shells are unrestricted, and so is a singlet where that lowers it. Each species has the spin that is lowest in ωB97M-V, which is the main method. ωB97M(2) is a double hybrid.", "CCSD(T)": "On restricted Hartree–Fock orbitals, in x2c-TZVPPall, plus MP2's change on going to x2c-QZVPPall with added diffuse functions. Hf to Hg instead have cc-pwCVTZ-PP and cc-pwCVQZ-PP, with core potentials. The valence is correlated, with any shells just under it, and the rest is frozen. It isn't extrapolated to a complete basis.", "thermal_terms": "An ideal gas at 1 bar, of rigid rotors with PBE0-D3(BJ)'s unscaled harmonic vibrations. The entropy of modes under about 100 cm⁻¹ is damped by Grimme's formula. Only one conformer counts, so entropies and free energies of floppy molecules are rough. All the methods share these terms, and the spin–orbit shift.", "charges_and_bond_orders": "Intrinsic charges and spin populations come from the DFT code's own form of intrinsic atomic orbitals, and bond orders are Wiberg–Mayer indices in similar orbitals.", "spin_orbit_coupling": "Its shift is that of self-consistent two-component PBE0, in a triple-zeta basis with spin–orbit core potentials on heavy atoms. A light degenerate radical has its first-order lowering instead, and a free F, Cl or Br atom has its hydride's shift plus that lowering (an atom's from the DFT code's built-in PBE atom)."}, "check_against_measurements": "On 25 measured binding enthalpies of neutral ligands (mostly CO on transition metals, and amines and ethers on group 13), ωB97M-V is off by a mean of 13 kJ/mol (12%), and misses the marks that were set beforehand. Its changes between like molecules are 52% off, and 23 of the 27 clear ones have the right sign. The other methods' mean errors are PBE0-D3(BJ) 14% (a miss), r²SCAN-D4 17% (a miss), ωB97M(2) 27% (a miss), CCSD(T) 9.9% on 18. CCSD(T)'s leaves out 2 cases with a free Cu atom or opposed spins, withheld by a rule made after this check showed that such values can be far off.", "check_of_the_search": "Of 139 random reactions that were searched again, with 2.5 times the effort and other random starts, 0 of 263 species and 2 of 32 saddles came out over 4 kJ/mol lower. The largest fall in a barrier was 41 kJ/mol (13%). The reaction enthalpies moved by a mean of 0.1 kJ/mol (0.04%). That leaves out 1 whose repeat hadn't ended.", "products_less_reactants": {"enthalpy_at_298_K_kJ_per_mol": {"ωB97M-V": 42.0, "PBE0-D3(BJ)": 44.3, "r²SCAN-D4": 42.5, "ωB97M(2)": 47.3, "CCSD(T)": 45.3}, "agreement": "The 5 values agree on its sign. They span 5 kJ/mol, or 13% of ωB97M-V's.", "its_parts_kJ_per_mol": {"ωB97M-V electronic energy": 48.6, "spin–orbit shift": -0.3, "PBE0-D3(BJ) zero-point energy": -6.0, "heating to 298 K": -0.3}, "PBE0-D3(BJ)_entropy_at_298_K_J_per_mol_K": 130, "ωB97M-V_Gibbs_energy_at_1_bar_kJ_per_mol": {"298 K": 3, "500 K": -25, "700 K": -52}, "D3(BJ)_dispersion's_part_of_PBE0's_value_kJ_per_mol": 9.6}, "the_broken_bond_in_PBE0-D3(BJ)": {"ligand": "PH3", "distances_Å": {"W–P": 2.951}, "bond_order": 0.22, "relaxed_force_constant_N_per_m": 36, "ligand's_intrinsic_charge_e": 0.14, "ligand's_Bader_charge_e": 0.12, "electronic_energy_to_part_the_unrelaxed_fragments_kJ_per_mol": 64, "their_relaxation_afterwards_kJ_per_mol": {"the rest": -10, "the ligand": -4}}, "ceilings_on_the_rate": {"method": "A rough ceiling, as no path was searched: the equilibrium constant, times the rate at which the two products would rejoin if every collision of hard spheres 5 Å across did so, and at most kT/h. A barrier to rejoining, a change of spin or the need to line up makes the real rate lower, perhaps by powers of ten. It's the forward rate alone, in the high-pressure limit, so a small molecule at a reactor's pressure can be far slower, and a surface far faster. The rates aren't checked against measurements, and an error of 10 kJ/mol changes one 8-fold at 300 °C. The methods share their entropies, whose error can be tenfold too, and isn't in the spread.", "200 °C": {"log10_of_the_rate_per_s": {"ωB97M-V": 12.2, "PBE0-D3(BJ)": 11.9, "r²SCAN-D4": 12.1, "ωB97M(2)": 11.6, "CCSD(T)": 11.8}, "spread_across_methods_in_powers_of_ten": 0.6, "in_ωB97M-V": {"set_by": "the products' parting", "ΔH_kJ_per_mol": 39, "log10_of_the_prefactor_of_exp(−ΔH/RT)_per_s": 16.5}}, "300 °C": {"log10_of_the_rate_per_s": {"ωB97M-V": 12.9, "PBE0-D3(BJ)": 12.7, "r²SCAN-D4": 12.9, "ωB97M(2)": 12.5, "CCSD(T)": 12.6}, "spread_across_methods_in_powers_of_ten": 0.5, "in_ωB97M-V": {"set_by": "the products' parting", "ΔH_kJ_per_mol": 38, "log10_of_the_prefactor_of_exp(−ΔH/RT)_per_s": 16.4}}, "400 °C": {"log10_of_the_rate_per_s": {"ωB97M-V": 13.1, "PBE0-D3(BJ)": 13.1, "r²SCAN-D4": 13.1, "ωB97M(2)": 13.1, "CCSD(T)": 13.1}, "spread_across_methods_in_powers_of_ten": 0.1, "at the cap that kT/h sets": ["ωB97M-V", "PBE0-D3(BJ)", "r²SCAN-D4", "CCSD(T)"]}}, "species": [{"species": "WOF4(PH3)", "name": "tetrafluorooxo(phosphine)tungsten", "formula": "H3F4OPW", "spin": "singlet", "starts_relaxed": {"by the learned potential": 32, "by DFT, until clearly higher": 2}, "in_PBE0-D3(BJ)": {"bonds_to_the_centre": [{"ligand": "O", "count": 1, "distances_Å": {"W–O": 1.672}, "bond_order": 1.93, "relaxed_force_constant_N_per_m": 1002, "ligand's_intrinsic_charge_e": -0.48}, {"ligand": "F", "count": 4, "distances_Å": {"W–F": 1.854}, "bond_order": 0.74, "relaxed_force_constant_N_per_m": 452, "ligand's_intrinsic_charge_e": -0.47}, {"ligand": "PH3", "count": 1, "distances_Å": {"W–P": 2.951}, "bond_order": 0.22, "relaxed_force_constant_N_per_m": 36, "ligand's_intrinsic_charge_e": 0.14}], "angles_degrees": {"F–W–F": [88, 157], "F–W–O": [102], "F–W–P": [78, 79], "O–W–P": [179]}, "centre's_charge_e": {"intrinsic": 2.21, "Bader": 3.26}, "dipole_moment_D": 3.99, "highest_filled_level_eV": -9.14, "orbital_gap_eV": 5.83, "zero_point_energy_kJ_per_mol": 102.8, "entropy_at_298_K_J_per_mol_K": 420, "strongest_harmonic_infrared_bands_[cm⁻¹,km/mol]": [[264, 40], [300, 28], [676, 429], [982, 99], [1088, 183]], "atoms_Å": "W 0.000 0.000 0.000; O 1.561 0.228 -0.552; F -0.909 -0.353 -1.577; F 0.209 0.251 1.827; F -0.682 1.723 -0.083; F -0.018 -1.825 0.328; P -2.746 -0.394 1.006; H -3.798 -0.666 0.108; H -3.368 0.649 1.722; H -3.000 -1.435 1.922"}}, {"species": "WOF4", "name": "tetrafluorooxotungsten", "formula": "F4OW", "spin": "singlet", "starts_relaxed": {"by the learned potential": 16, "by DFT, until clearly higher": 3}, "in_PBE0-D3(BJ)": {"bonds_to_the_centre": [{"ligand": "O", "count": 1, "distances_Å": {"W–O": 1.666}, "bond_order": 1.96, "relaxed_force_constant_N_per_m": 1038, "ligand's_intrinsic_charge_e": -0.49}, {"ligand": "F", "count": 4, "distances_Å": {"W–F": 1.843}, "bond_order": 0.77, "relaxed_force_constant_N_per_m": 486, "ligand's_intrinsic_charge_e": -0.45}], "angles_degrees": {"F–W–F": [86, 149], "F–W–O": [105]}, "centre's_charge_e": {"intrinsic": 2.3, "Bader": 3.28}, "dipole_moment_D": 0.4, "highest_filled_level_eV": -11.69, "orbital_gap_eV": 7.7, "zero_point_energy_kJ_per_mol": 34.0, "entropy_at_298_K_J_per_mol_K": 340, "strongest_harmonic_infrared_bands_[cm⁻¹,km/mol]": [[239, 43], [302, 13], [705, 451], [744, 46], [1106, 109]], "atoms_Å": "W 0.000 0.000 0.000; O -1.034 -1.286 0.222; F -0.773 1.410 0.900; F 1.381 -0.655 -1.030; F -0.579 0.834 -1.538; F 1.187 -0.078 1.408"}}, {"species": "PH3", "name": "phosphine", "formula": "H3P", "smiles": "P", "spin": "singlet"}], "run_times": ["search over shapes, conformers and spins, with the learned potential OrbMol-v2, 3 runs (4 to 10 atoms): 8 to 35 s each on 4 vCPUs (AMD EPYC).", "PBE0-D3(BJ) relaxations and vibrations, in the DFT code (10 atoms): 234 s on 8 vCPUs (AMD EPYC).", "single points in four functionals, with PBE0's charges and bond orders, in the DFT code (10 atoms): 85 s on 8 vCPUs (AMD EPYC).", "PBE0-D3(BJ) relaxations and vibrations, in the DFT code, 2 runs (4 to 6 atoms): 8 to 369 s each on 4 vCPUs (AMD EPYC).", "single points in four functionals, with PBE0's charges and bond orders, in the DFT code, 2 runs (4 to 6 atoms): 8 to 45 s each on 4 vCPUs (AMD EPYC).", "PBE0 single points without and with spin–orbit coupling, in the DFT code, 3 runs (4 to 10 atoms): 3 to 20 s each on 4 vCPUs (AMD EPYC).", "CCSD(T) in a triple-zeta basis, and MP2 in a quadruple-zeta one, in the DFT code, 2 runs (6 to 10 atoms): 30 to 156 s each on 16 vCPUs (AMD EPYC).", "CCSD(T) in a triple-zeta basis, and MP2 in a quadruple-zeta one, in the DFT code (4 atoms): 4 s on 4 vCPUs (AMD EPYC).", "PBE0-D3(BJ) single points of the two unrelaxed fragments, in the DFT code (6 atoms): 19 s on 4 vCPUs (AMD EPYC)."]}